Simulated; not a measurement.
{"material": "amorphous SiO₂/largely crystalline HfO₂ with an oxide layer of 75% Pa and 25% B", "family": "dipole layers between amorphous silica and largely crystalline hafnia", "design": {"dopant": "B", "codopant": "Pa", "share": 75}, "added_cations_1e14_per_cm2": {"B": 1.81, "Pa": 5.44}, "method": "Learned potentials made this structure. NEP89 quenched the two films, and PET-MAD relaxed them, and then, with every mass set to 25 u, melted the middle of the stack at 5000 K, held it at 3200 K for 4.5 ps, cooled it to 1400 K in 9 ps and then to 100 K, and relaxed it. r²SCAN at 500 eV (PAW, Γ point, dipole correction) then relaxed it for up to 12 steps, towards 0.12 eV/Å. Atoms tagged 0 stayed where the potentials put them, and those tagged 2 moved as one body. The undoped stacks' and crystalline oxides' values were calculated beforehand in the DFT code, with the same PAW files. A threshold shift is the vacuum step of a blank, which is the same stack with a layer of HfO₂, less this stack's.", "check_against_measurements": "This method missed its check: for six elements, differences between mean shifts were 0.32 V off, where 0.25 was allowed and predicting no change gives 0.44. That supports a large change's direction, and not its size. The other quantities are unchecked. No measured shift was compared for B. No measured shift was compared for Pa.", "limits": "There is no silicon channel, gate metal or fixed charge, and the layer was put at the interface by hand. The potentials have no explicit long-range electrostatics. PET-MAD's energies favour large dipoles more than r²SCAN's do, so it probably exaggerates differences between layers. The slab's free faces can set its gap. The melt's height is fixed by an assumed volume for each oxide, which the added thickness mostly repeats.", "note": "This is one small glass. Its step scatters from glass to glass by 0.6 to 1.2 V, depending on the layer, so only the mean of many is a prediction. A state's shares are as the DFT code divides it among the atoms, and another division would give other shares.", "zero_of_the_shifts": "The blank only adds HfO₂ to HfO₂, which should shift nothing, yet its vacuum step lies 0.26 ± 0.05 V from that of the stack with no layer, for an unknown cause. So the zero of these shifts is unsure by about that much, and those from the blank were mostly more negative than the measured ones. This layer's mean shift is negative from the blank and positive from the stack with no layer, so the calculation doesn't show which way it moves a threshold.", "threshold_shift_of_all_cells_V": {"mean": -0.244, "standard_error": 0.064, "cells": 126, "mean_from_the_stack_with_no_layer": 0.022}, "r2SCAN": {"vacuum_step_hafnia_less_silica_eV": -1.559, "slab_gap_eV": 3.171, "highest_filled_state_shares": {"Si": 0.0, "O": 0.92, "Hf": 0.03, "B": 0.0, "Pa": 0.05}, "lowest_empty_state_shares": {"Si": 0.0, "O": 0.09, "Hf": 0.0, "B": 0.0, "Pa": 0.91}, "threshold_shift_V": 0.186, "largest_force_left_eV_per_angstrom": 0.189, "dopants": {"B": {"effective_coordination_number": 2.5, "oxygen_bond_angstrom": 1.316, "share_of_its_oxygens_on_Si": 0.2, "share_of_its_oxygens_on_Hf": 0.4}, "Pa": {"effective_coordination_number": 5.65, "oxygen_bond_angstrom": 2.174, "share_of_its_oxygens_on_Si": 0.29, "share_of_its_oxygens_on_Hf": 0.54}}, "Si_O_Si_bridges": 42, "oxygens_on_one_Si": 12, "O_O_bonds": 0}, "structure_from_the_learned_potentials": {"cell_angstrom": [10.5, 10.5, 29.0], "elements": "Si Si Si O Si O Si O O O O Si Si Si Si O O Si O Si Si O O Si O Si O O Si O O Si O Si O Si Si O Si Si Si O O O O O O O O Si O O O O Si O O O O O O O O O O O O O O O O O O Hf Hf O O O O O O O O O Hf O O O O O O O O Hf O O O Hf O Hf O O Hf O Hf Hf Hf O O O Hf O O Hf Hf O O Hf O O Hf Hf O O O Hf Hf O O Hf Hf O Hf O O O O Hf Hf O O Hf O O B O O Pa O B O O Pa O Pa O Pa O O O O Pa O O O O O O Pa O", "tags": "10111100011101110101110110100110100001000111000001010100100100000101011121111211211122212221211122121122112222222211222211212111121121211212122111111111111111111111111111", "positions_angstrom": [[3.335, 7.729, 12.006], [4.583, 10.281, 5.978], [6.184, 7.674, 10.903], [1.002, 9.337, 8.902], [8.561, 9.748, 10.644], [8.507, 3.937, 9.907], [7.96, 3.932, 8.364], [3.571, 0.845, 5.22], [2.392, 4.998, 7.482], [3.147, 6.092, 12.032], [5.818, 7.05, 9.457], [5.707, 4.503, 15.098], [2.43, 1.911, 5.737], [4.273, 1.52, 12.847], [4.66, 3.031, 10.359], [2.914, 0.564, 9.618], [4.439, 0.126, 7.581], [2.595, 5.14, 10.842], [9.932, 1.533, 7.236], [6.341, 4.92, 12.176], [10.48, 0.441, 12.455], [4.906, 8.091, 11.789], [4.771, 2.489, 8.759], [1.929, 9.873, 10.148], [6.841, 6.401, 11.691], [3.667, 1.329, 8.383], [3.053, 6.066, 9.583], [2.744, 3.464, 5.309], [8.448, 7.494, 6.535], [8.995, 10.345, 12.098], [1.039, 4.766, 11.161], [3.612, 7.319, 6.265], [9.493, 6.358, 12.43], [7.721, 10.218, 5.797], [0.664, 5.128, 5.616], [2.115, 6.365, 8.314], [6.062, 6.389, 8.004], [5.652, 4.213, 10.872], [2.249, 4.91, 5.857], [8.604, 1.15, 8.09], [9.87, 1.815, 5.633], [3.193, 3.668, 10.538], [2.64, 8.56, 10.777], [9.526, 8.496, 10.268], [9.361, 3.34, 5.295], [0.924, 1.578, 5.168], [7.606, 2.42, 7.905], [9.434, 7.773, 7.813], [8.337, 8.736, 5.494], [10.44, 8.098, 9.001], [4.711, 6.505, 7.143], [4.847, 1.742, 11.329], [7.852, 10.403, 7.409], [0.96, 10.424, 11.298], [9.651, 4.77, 6.039], [9.295, 4.494, 7.611], [0.711, 6.677, 9.065], [6.132, 10.405, 5.451], [3.072, 6.178, 5.209], [7.665, 4.047, 12.499], [4.128, 8.732, 5.679], [7.008, 7.414, 7.229], [8.808, 6.131, 5.704], [6.715, 4.896, 7.993], [2.352, 7.602, 7.275], [3.056, 1.682, 15.642], [8.712, 0.802, 5.053], [2.726, 8.164, 13.424], [2.51, 1.845, 7.364], [8.748, 0.549, 9.621], [7.105, 9.018, 10.771], [0.069, 2.06, 12.429], [8.695, 1.81, 23.873], [3.225, 7.239, 19.823], [9.885, 10.499, 15.991], [1.635, 4.485, 15.618], [9.398, 8.625, 15.785], [8.665, 3.561, 21.919], [0.117, 2.015, 15.698], [8.136, 0.916, 15.524], [1.01, 8.796, 23.947], [4.708, 1.798, 20.297], [7.54, 2.975, 17.748], [4.355, 5.416, 20.197], [4.819, 5.298, 22.403], [8.698, 8.802, 23.883], [8.662, 0.049, 21.927], [2.244, 1.824, 19.547], [5.939, 3.551, 22.107], [3.449, 1.802, 23.885], [8.668, 7.06, 21.918], [4.609, 0.047, 18.36], [0.695, 7.054, 22.118], [3.366, 3.447, 19.75], [0.408, 10.449, 13.978], [10.093, 3.633, 17.9], [3.45, 8.793, 23.873], [7.409, 7.051, 23.5], [9.852, 1.726, 20.277], [10.075, 5.306, 22.404], [1.322, 9.875, 16.614], [7.315, 8.812, 19.946], [7.403, 3.556, 23.499], [3.416, 7.032, 21.925], [8.464, 7.04, 19.786], [3.277, 0.194, 19.835], [10.075, 8.801, 22.416], [3.409, 0.055, 21.928], [3.41, 3.542, 21.92], [3.448, 5.289, 23.879], [10.076, 1.804, 22.412], [1.008, 1.804, 23.942], [1.006, 5.304, 23.937], [7.406, 0.053, 23.507], [5.924, 8.892, 18.44], [9.762, 5.348, 20.255], [0.687, 3.554, 22.121], [2.16, 0.049, 23.517], [6.26, 8.799, 23.931], [0.688, 0.051, 22.133], [8.592, 0.004, 19.724], [5.65, 5.497, 18.367], [6.254, 5.302, 23.929], [7.224, 5.172, 19.667], [8.696, 5.31, 23.87], [8.073, 7.29, 16.318], [5.945, 1.73, 18.572], [1.39, 6.803, 19.242], [7.122, 0.103, 18.182], [2.158, 7.046, 23.51], [0.592, 8.603, 18.232], [9.771, 10.284, 18.057], [4.818, 1.803, 22.409], [2.363, 4.485, 18.43], [6.256, 1.809, 23.932], [7.045, 7.076, 18.176], [7.854, 6.987, 14.242], [4.826, 8.797, 22.407], [6.216, 0.174, 15.435], [5.934, 0.052, 22.123], [9.865, 8.758, 20.212], [2.159, 3.55, 23.508], [5.941, 7.048, 22.108], [4.578, 8.808, 20.303], [4.23, 2.327, 15.892], [6.023, 5.565, 16.298], [4.938, 3.558, 18.423], [0.801, 5.46, 17.452], [10.119, 4.044, 13.929], [8.66, 6.683, 13.315], [7.356, 1.77, 20.04], [5.532, 1.067, 13.778], [1.58, 2.964, 14.329], [6.651, 8.832, 16.384], [8.804, 3.326, 15.968], [2.157, 9.126, 19.386], [9.624, 4.118, 11.793], [4.386, 3.65, 15.566], [6.987, 3.512, 15.002], [3.112, 0.404, 13.05], [3.413, 2.889, 13.198], [2.554, 9.763, 14.825], [5.502, 5.057, 13.57], [4.486, 7.198, 18.253], [5.328, 1.654, 16.461], [4.428, 9.61, 15.446], [1.357, 7.285, 16.746], [9.509, 7.221, 18.06], [8.722, 3.475, 19.653], [9.067, 5.423, 16.221]]}, "structure_after_r2SCAN": {"cell_angstrom": [10.5, 10.5, 29.0], "elements": "Si Si Si O Si O Si O O O O Si Si Si Si O O Si O Si Si O O Si O Si O O Si O O Si O Si O Si Si O Si Si Si O O O O O O O O Si O O O O Si O O O O O O O O O O O O O O O O O O Hf Hf O O O O O O O O O Hf O O O O O O O O Hf O O O Hf O Hf O O Hf O Hf Hf Hf O O O Hf O O Hf Hf O O Hf O O Hf Hf O O O Hf Hf O O Hf Hf O Hf O O O O Hf Hf O O Hf O O B O O Pa O B O O Pa O Pa O Pa O O O O Pa O O O O O O Pa O", "tags": "10111100011101110101110110100110100001000111000001010100100100000101011121111211211122212221211122121122112222222211222211212111121121211212122111111111111111111111111111", "positions_angstrom": [[3.472, 7.764, 12.011], [4.583, 10.281, 5.978], [6.281, 7.747, 10.816], [1.042, 9.325, 8.945], [8.624, 9.795, 10.642], [8.478, 3.988, 9.897], [7.96, 3.932, 8.364], [3.571, 0.845, 5.22], [2.392, 4.998, 7.482], [3.23, 6.141, 12.016], [5.789, 7.112, 9.419], [5.896, 5.151, 14.97], [2.43, 1.911, 5.737], [4.379, 1.603, 12.848], [4.708, 3.071, 10.336], [2.948, 0.568, 9.625], [4.439, 0.126, 7.581], [2.674, 5.206, 10.82], [9.932, 1.533, 7.236], [6.484, 5.066, 12.044], [10.504, 0.696, 12.325], [5.037, 8.089, 11.776], [4.771, 2.489, 8.759], [1.972, 9.893, 10.175], [7.081, 6.479, 11.47], [3.667, 1.329, 8.383], [3.099, 6.13, 9.557], [2.744, 3.464, 5.309], [8.448, 7.494, 6.535], [9.093, 10.38, 12.094], [1.119, 4.875, 11.13], [3.612, 7.319, 6.265], [9.65, 6.484, 12.504], [7.721, 10.218, 5.797], [0.664, 5.128, 5.616], [2.115, 6.365, 8.314], [6.062, 6.389, 8.004], [5.709, 4.262, 10.849], [2.249, 4.91, 5.857], [8.604, 1.15, 8.09], [9.87, 1.815, 5.633], [3.254, 3.733, 10.527], [2.701, 8.608, 10.85], [9.553, 8.508, 10.279], [9.361, 3.34, 5.295], [0.924, 1.578, 5.168], [7.606, 2.42, 7.905], [9.434, 7.773, 7.813], [8.337, 8.736, 5.494], [10.45, 8.106, 8.999], [4.711, 6.505, 7.143], [4.858, 1.784, 11.3], [7.852, 10.403, 7.409], [1.066, 10.527, 11.331], [9.651, 4.77, 6.039], [9.295, 4.494, 7.611], [0.712, 6.676, 9.065], [6.132, 10.405, 5.451], [3.072, 6.178, 5.209], [7.765, 4.184, 12.476], [4.128, 8.732, 5.679], [7.008, 7.414, 7.229], [8.808, 6.131, 5.704], [6.715, 4.896, 7.993], [2.352, 7.602, 7.275], [3.237, 2.488, 15.926], [8.712, 0.802, 5.053], [2.988, 8.178, 13.493], [2.51, 1.845, 7.364], [8.81, 0.565, 9.606], [7.144, 9.121, 10.704], [-0.174, 2.24, 11.9], [9.023, 2.53, 23.68], [3.563, 7.959, 19.632], [10.067, 11.136, 15.793], [1.726, 5.117, 15.488], [9.682, 9.226, 15.549], [8.993, 4.281, 21.725], [0.347, 2.599, 15.859], [8.335, 1.606, 15.401], [1.338, 9.516, 23.753], [5.019, 2.531, 20.113], [7.837, 3.716, 17.625], [4.683, 6.134, 20.002], [5.147, 6.018, 22.21], [9.026, 9.523, 23.689], [8.99, 0.77, 21.733], [2.565, 2.537, 19.35], [6.267, 4.272, 21.913], [3.777, 2.523, 23.692], [8.996, 7.781, 21.724], [4.96, 0.747, 18.217], [1.023, 7.775, 21.924], [3.664, 4.163, 19.56], [0.536, 11.124, 13.877], [10.314, 4.483, 17.713], [3.778, 9.514, 23.68], [7.737, 7.772, 23.306], [10.169, 2.433, 20.075], [10.403, 6.027, 22.211], [1.545, 10.606, 16.441], [7.658, 9.497, 19.764], [7.731, 4.276, 23.306], [3.744, 7.752, 21.732], [8.833, 7.726, 19.584], [3.602, 0.922, 19.65], [10.403, 9.522, 22.223], [3.737, 0.775, 21.735], [3.738, 4.263, 21.726], [3.776, 6.01, 23.686], [10.403, 2.524, 22.218], [1.336, 2.525, 23.748], [1.333, 6.024, 23.744], [7.734, 0.774, 23.314], [6.25, 9.567, 18.295], [10.106, 6.07, 20.07], [1.015, 4.274, 21.927], [2.488, 0.77, 23.323], [6.587, 9.52, 23.737], [1.016, 0.772, 21.94], [8.886, 0.705, 19.542], [5.98, 6.189, 18.208], [6.582, 6.023, 23.735], [7.56, 5.874, 19.513], [9.023, 6.031, 23.677], [8.361, 7.909, 16.09], [6.267, 2.446, 18.415], [1.741, 7.54, 18.959], [7.413, 0.796, 17.978], [2.486, 7.766, 23.317], [0.917, 9.351, 18.052], [10.004, 10.902, 17.87], [5.146, 2.524, 22.216], [2.624, 5.218, 18.274], [6.584, 2.529, 23.739], [7.406, 7.745, 17.99], [7.984, 7.612, 14.023], [5.154, 9.518, 22.213], [6.387, 0.758, 15.421], [6.262, 0.773, 21.929], [10.209, 9.45, 20.008], [2.487, 4.27, 23.314], [6.269, 7.768, 21.915], [4.908, 9.504, 20.113], [4.464, 3.066, 15.92], [6.204, 6.275, 16.11], [5.223, 4.272, 18.233], [1.111, 6.205, 17.252], [10.316, 4.072, 13.833], [8.802, 7.06, 13.232], [7.677, 2.461, 19.873], [5.749, 1.402, 13.693], [1.854, 3.333, 14.498], [6.939, 9.452, 16.217], [9.066, 3.949, 15.771], [2.499, 9.846, 19.183], [9.686, 4.272, 11.678], [4.554, 4.342, 15.427], [7.19, 4.194, 14.985], [3.351, 0.41, 13.212], [3.499, 2.958, 13.206], [2.736, 9.698, 14.917], [5.66, 5.486, 13.391], [4.829, 7.896, 18.076], [5.601, 2.39, 16.336], [4.549, 10.218, 15.573], [1.831, 8.095, 16.448], [9.896, 7.859, 17.829], [9.054, 4.181, 19.471], [9.361, 6.081, 15.894]]}, "run_times": ["melt and quench of 2 cells with the learned potential PET-MAD, 64 runs (170 atoms): 2,174 to 5,826 s each on 4 vCPUs (AMD EPYC, Intel Xeon).", "r²SCAN relaxation, 128 runs (170 atoms): 224 to 2,794 s each on 16 vCPUs (AMD EPYC, Intel Xeon).", "HSE06 single point, 4 runs (170 atoms): 547 to 1,471 s each on 16 vCPUs (AMD EPYC, Intel Xeon)."]}